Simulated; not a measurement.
{"formula": "Ag2HfS3", "space_group": "C2/m", "property": "relaxed structure and formation energy", "method": {"name": "r²SCAN", "program": "dft", "known_error": "On compounds other than oxides and halides in our tests, it missed measured formation enthalpies by 0.06 eV per atom and volumes by 1.6% on average. Its competing phases and elements may have used any of our builds. Put on one zero, their energies agreed within 0.13 meV per atom in nine of ten, but about one magnetic run in fifty ended in another state."}, "notes": ["A learned potential took the relaxation's first steps, and DFT finished it. No distortion of lower symmetry was looked for, except any that an order of spins or orbitals brings, so the crystal may be unstable against one.", "The values with spin–orbit coupling rest on a further run, with no atom moved. All the others leave it out.", "The hull is built from a list of measured and predicted phases of these elements, in the same method. Most of those were relaxed by a learned potential and then loosely by DFT, which in a few left the potential's cell as it was.", "In our tests the cohesive energies of 22 transition metals missed by 0.4 eV per atom on average, and a compound carries its elements' errors in proportion.", "A label such as Ag1 counts that element's sites, in the structure's order.", "The formation energy is relative to fcc Ag, hcp Hf and orthorhombic S₈.", "r²SCAN puts Cu's and Ag's filled d levels too high, so such a compound's gap is typically 0.6 to 1.1 eV too narrow, and can close."], "values": {"formation_energy_eV_per_atom": -0.906, "energy_above_hull_meV_per_atom": 58, "cohesive_energy_eV_per_atom": 4.4, "band_gap_eV": 1.43, "gap_is_direct": false, "least_direct_gap_eV": 1.44, "density_g_per_cm3": 6.81, "volume_Å3_per_atom": 19.92, "magnetic_order": "none", "formation_energy_with_spin_orbit_eV_per_atom": -0.902, "band_gap_with_spin_orbit_eV": 1.42, "least_direct_gap_with_spin_orbit_eV": 1.43, "dimensions_of_bonding": 3, "is_polar": false, "nearest_neighbours_Å": {"Hf–S": 2.54, "Ag–S": 2.63}, "neighbours": {"Ag1": "6 S (2 at 2.63 and 4 at 2.87 Å) [AgS₆ octahedron, angles 83 to 97°]", "Ag2": "6 S (4 at 2.81 and 2 at 2.82 Å) [AgS₆ octahedron, angles 85 to 95°]", "Ag3": "6 S (2 at 2.73, 2 at 2.78 and 2 at 2.89 Å) [AgS₆ octahedron, angles 81 to 102°]", "Hf": "6 S (2 at 2.54, 2 at 2.56 and 2 at 2.59 Å), 3 Hf (2 at 3.77 and 1 at 3.87 Å) and 9 Ag at 3.77 to 3.92 Å [HfS₆ octahedron, angles 83 to 96°]", "S1": "2 Hf at 2.59 Å and 4 Ag (1 at 2.63, 2 at 2.78 and 1 at 2.82 Å)", "S2": "2 Hf at 2.54 and 2.56 Å and 4 Ag at 2.73 to 2.89 Å"}, "shortest_distances_of_other_pairs_Å": {"Ag–Ag": 3.52}, "lowest_mixture_of_other_formulas": [{"formula": "Ag2S", "space_group": "Cmcm", "share_of_atoms": 0.5, "formation_energy_eV_per_atom": -0.125, "structure_is_from": "the Materials Project"}, {"formula": "HfS2", "space_group": "P-3m1", "share_of_atoms": 0.5, "formation_energy_eV_per_atom": -1.804, "structure_is_from": "the Materials Project"}], "energy_above_that_mixture_meV_per_atom": 58}, "measured": ["Measured on HfAg2S3 (Cmce): volume 20.21 Å³/atom (diffraction)."], "structure": {"cell": {"a": 6.581, "b": 11.407, "c": 6.738, "beta": 109.05}, "sites": [["Ag", "2a", 0, 0, 0], ["Ag", "2d", 0, 0.5, 0.5], ["Ag", "4g", 0, 0.3459, 0], ["Hf", "4h", 0, 0.1697, 0.5], ["S", "4i", 0.2122, 0, 0.7308], ["S", "8j", 0.2417, 0.1819, 0.2705]], "relaxed_in": "r²SCAN", "before_relaxation": {"source": "a calculated one from the Alexandria database", "space_group": "C2/m", "cell": {"a": 6.597, "b": 11.448, "c": 6.795, "beta": 109.27}, "sites": [["Ag", "2a", 0, 0, 0], ["Ag", "2d", 0, 0.5, 0.5], ["Ag", "4g", 0, 0.3405, 0], ["Hf", "4h", 0, 0.1689, 0.5], ["S", "4i", 0.2123, 0, 0.7327], ["S", "8j", 0.2417, 0.1817, 0.2727]]}}, "notes_on_the_results": {"notes": ["Through their 6 S, Ag1 and Ag3 each share edges with 8 Ag and 4 Hf, and corners with 2 Ag (Ag–S–Ag 171 to 172°) and 4 Hf. Through its 6 S, Ag2 shares edges with 6 Ag and 6 Hf, and corners with 6 Ag (Ag–S–Ag 171 to 172°). Through its 6 S, Hf shares edges with 9 Ag and 3 Hf, and corners with 6 Ag.", "Another structure of this formula, a measured one (COD 1509813) in space group Cmce, lies 51 meV per atom below the crystal. That structure has a formation energy of −0.957 eV per atom and 20.3 Å³ per atom, and is listed with 24 atoms in its primitive cell. On its own mesh of k-points, that structure's gap is 1.3 eV in r²SCAN.", "No moments survive from a start with parallel spins.", "The band gap is indirect, from the zone-boundary point k = (0, 1, 0) to a point near k = (0, 0.87, 0). At their nearest, the two edges' k-points lie 0.07 Å⁻¹ apart. The least direct gap lies at the zone-boundary point k = (0, 1, 0). Here k is in the reciprocal axes of the conventional cell."]}, "run_times": {"relaxation_and_ground_state": ["The learned potential PET-MAD, first guess at the structure, which DFT may not use (12 atoms): 12 s on 4 vCPUs (AMD EPYC).", "r²SCAN single point, 3 runs (12 atoms): from 8 s (3×3×3 k-mesh) to 25 s (180 k-points) on 4 vCPUs (AMD EPYC), summing to 46 s.", "r²SCAN relaxation (12 atoms, 36 k-points, 5 steps): 17 s on 4 vCPUs (AMD EPYC).", "r²SCAN single point with band energies (12 atoms, 36 k-points, bands at 97 k-points): 10 s on 16 vCPUs (AMD EPYC).", "r²SCAN single point with band energies, 2 runs (12 atoms, 36 k-points): 11 s (bands at 8 k-points) and 19 s (bands at 46 k-points) on 4 vCPUs (AMD EPYC).", "r²SCAN+SOC single point with band energies (12 atoms, 3×3×3 k-mesh, bands at 13 k-points): 11 s on 16 vCPUs (AMD EPYC).", "Together these used 13 vCPU-minutes."]}}